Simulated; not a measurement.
{"formula": "AuInS2", "space_group": "I-42m", "property": "electric field gradients and quadrupole couplings", "method": {"name": "r²SCAN+rVV10", "program": "dft", "known_error": "These runs use's own PAW data, which differ from the ground state's."}, "notes": ["The gradients are for atoms at rest. Vzz is the tensor's principal value of largest size. A coupling is the size of eQVzz/h, for the isotope's tabulated quadrupole moment Q (Stone, IAEA, INDC(NDS)-0833, 2021).", "Spin–orbit coupling is left out, which can move the gradients at and beside Au and In. In our tests it moved some heavy elements' by next to nothing, and Bi's in Bi₂Se₃ by over half.", "The remaining notes are on the crystal's structure and ground state.", "The gap in r²SCAN+rVV10 is typically 20 to 30% too narrow, by our tests.", "With spin–orbit coupling a gap in r²SCAN+rVV10 is usually too narrow, so it needn't be nearer the real one than the gap without."], "caution": "Some of these results are doubtful; see the notes after them.", "structure": {"cell": {"a": 5.583, "c": 12.923}, "sites": [["Au", "4e", 0, 0, 0.1105], ["In", "4d", 0, 0.5, 0.25], ["S", "8i", 0.2092, 0.2092, 0.3701]], "relaxed_in": "r²SCAN+rVV10", "starting_structure": "a calculated one from the Open Quantum Materials Database"}, "values": {"sites": {"Au": {"Vzz_1e21_V_per_m2": -54.6, "asymmetry": 0.49, "Vzz_axis": "at right angles to c (towards a neighbouring S)", "isotope": "197Au", "quadrupole_coupling_size_MHz": 722, "highest_NQR_line_MHz": 375}, "In": {"Vzz_1e21_V_per_m2": -0.37, "asymmetry": 0.0, "isotope": "115In", "quadrupole_coupling_size_MHz": 6.88, "highest_NQR_line_MHz": 1.15}, "S": {"Vzz_1e21_V_per_m2": -3.58, "asymmetry": 0.94, "isotope": "33S", "quadrupole_coupling_size_MHz": 6.01, "highest_NQR_line_MHz": 3.41}}}, "ground_state": {"method": "r²SCAN+rVV10", "program": "dft", "energy_above_hull_meV_per_atom": 60, "magnetic_order": "none"}, "notes_on_the_results": {"notes": ["By Löwdin's projections in the DFT code, Au's d orbitals hold 9.66 electrons, and dxy + dx²−y² − (dxz + dyz)/2 − dz² is +0.23, with z along the axis of Vzz. These counts move charge from anions to cations, so they compare only between sites with like neighbours, and to about 0.03 electron. A positive imbalance makes Vzz more positive, but uneven p orbitals, which aren't counted, often outweigh it.", "The gradient at Au is less sure than the known error says. Those of linear gold(I) were 11 to 38% too small, and those of square-planar gold(III) up to 1.9 mm/s off, most of all where the measured one is near zero.", "Where the asymmetry is near 1, Vzz's sign and axis say little.", "The remaining notes are on the crystal's structure and ground state.", "The crystal lies 60 meV per atom above another structure of this formula, one from OQMD in space group R-3m."]}, "run_times": {"this_property": ["r²SCAN+rVV10 single point with electric field gradients (8 atoms, 200 k-points): 16 s on 4 vCPUs (Intel Xeon).", "r²SCAN+rVV10 single point (8 atoms, 200 k-points): 26 s on 4 vCPUs (Intel Xeon).", "Together these used 2.8 vCPU-minutes."]}}